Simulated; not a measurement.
{"formula": "SrRhZn4", "space_group": "Pmma", "property": "relaxed structure and formation energy", "method": {"name": "r²SCAN", "program": "dft", "known_error": "On alloys and other crystals with few anions or none in our tests, it missed measured formation enthalpies by 0.05 eV per atom and volumes by 1.5% on average. Its competing phases and elements may have used any of our builds. Put on one zero, their energies agreed within 0.13 meV per atom in nine of ten, but about one magnetic run in fifty ended in another state."}, "notes": ["The hull is built from a list of measured and predicted phases of these elements, in the same method. Most of those were relaxed by a learned potential and then loosely by DFT, which in a few left the potential's cell as it was.", "In our tests the cohesive energies of 22 transition metals missed by 0.4 eV per atom on average, and a compound carries its elements' errors in proportion.", "The states at the Fermi level are averaged over about 0.1 eV.", "A label such as Zn1 counts that element's sites, in the structure's order.", "The formation energy is relative to fcc Sr (ferromagnetic in r²SCAN, unlike the real metal; the moments lower that metal by about 8 meV per Sr atom), fcc Rh and hcp Zn.", "Our list of phases has no other structure of this formula, so none was compared."], "structure": {"cell": {"a": 7.839, "b": 4.018, "c": 7.349}, "sites": [["Sr", "2e", 0.25, 0, 0.4003], ["Rh", "2e", 0.25, 0, 0.803], ["Zn", "2a", 0, 0, 0], ["Zn", "2f", 0.25, 0.5, 0.0461], ["Zn", "4j", 0.0574, 0.5, 0.7411]], "relaxed_in": "r²SCAN", "before_relaxation": {"source": "a guess, made by putting other elements into a known structure and scaling its cell", "space_group": "Pmma", "cell": {"a": 8.065, "b": 4.078, "c": 7.059}, "sites": [["Sr", "2e", 0.25, 0, 0.3978], ["Rh", "2e", 0.25, 0, 0.7899], ["Zn", "2a", 0, 0, 0], ["Zn", "2f", 0.25, 0.5, 0.0417], ["Zn", "4j", 0.0601, 0.5, 0.6917]]}}, "values": {"formation_energy_eV_per_atom": -0.307, "energy_above_hull_meV_per_atom": 50, "cohesive_energy_eV_per_atom": 2.49, "band_gap_eV": 0.0, "states_at_fermi_level_per_eV_per_atom": 0.37, "unenhanced_sommerfeld_coefficient_mJ_per_K2_per_mol_of_atoms": 0.86, "density_g_per_cm3": 6.49, "volume_Å3_per_atom": 19.29, "magnetic_order": "none", "dimensions_of_bonding": 3, "is_polar": false, "nearest_neighbours_Å": {"Rh–Zn": 2.44, "Sr–Rh": 2.96}, "neighbours": {"Sr": "1 Rh at 2.96 Å and 12 Zn at 3.29 to 3.55 Å", "Rh": "8 Zn (2 at 2.44, 4 at 2.55 and 2 at 2.69 Å) and 1 Sr at 2.96 Å", "Zn1": "2 Rh at 2.44 Å (180° apart), 8 Zn (4 at 2.80 and 4 at 2.83 Å) and 2 Sr at 3.53 Å", "Zn2": "2 Rh at 2.69 Å, 8 Zn (2 at 2.70, 4 at 2.83 and 2 at 2.87 Å) and 2 Sr at 3.29 Å [distorted cuboctahedron]", "Zn3": "2 Rh at 2.55 Å, 5 Zn at 2.70 to 3.02 Å and 4 Sr (2 at 3.30 and 2 at 3.55 Å)"}, "lowest_mixture_of_other_formulas": [{"formula": "SrZn5", "space_group": "Pnma", "share_of_atoms": 0.5, "formation_energy_eV_per_atom": -0.26, "structure_is_from": "the Materials Project"}, {"formula": "SrRh2Zn3", "space_group": "Cmcm", "share_of_atoms": 0.5, "formation_energy_eV_per_atom": -0.454, "structure_is_from": "Alexandria"}], "energy_above_that_mixture_meV_per_atom": 50}, "notes_on_the_results": {"notes": ["DFT reaches this structure both by itself and after a learned potential has taken the relaxation's first steps. No distortion of lower symmetry was looked for, except any that an order of spins or orbitals brings, so the crystal may be unstable against one.", "No lower state came from starting with parallel or opposed spins."]}, "run_times": {"relaxation_and_ground_state": ["The learned potential PET-MAD, first guess at the structure, which DFT may not use (12 atoms): 15 s on 4 vCPUs (AMD EPYC).", "r²SCAN single point, 8 runs (12 atoms): from 6 s (160 k-points, light settings) to 24 s (160 k-points, spin-polarised, light settings) on 4 vCPUs (AMD EPYC), summing to 2.0 min.", "r²SCAN single point, 5 runs: from 10 s (12 atoms, 400 k-points) to 18 s (24 atoms, 96 k-points, spin-polarised, light settings) on 16 vCPUs (AMD EPYC), summing to 72 s.", "r²SCAN relaxation, 2 runs (12 atoms): 12 s (168 k-points, 7 steps) and 15 s (400 k-points, 4 steps) on 16 vCPUs (AMD EPYC).", "r²SCAN relaxation (12 atoms, 72 k-points, 8 steps): 25 s on 4 vCPUs (AMD EPYC).", "r²SCAN single point with band energies (12 atoms, 192 k-points, bands at 166 k-points): 14 s on 16 vCPUs (AMD EPYC).", "Together these used 41 vCPU-minutes."]}}